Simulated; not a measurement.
{"formula": "Ba2CaMg9", "space_group": "R-3m", "property": "orbital make-up of the electronic states", "method": {"name": "r²SCAN, with Löwdin's projections of the states", "program": "our DFT code", "known_error": "In our tests on 61 crystals, our DFT code and VASP agreed within 0.05 eV on a centre and 1 point on a share nine times in ten, but another choice of orbitals often changes a share by 10 to 60% of itself, and typically moves a centre by 0.1 eV, or by 0.3 for an early metal's d and 0.7 for a metal's p."}, "notes": ["Our DFT code projects the states on free atoms' orbitals, made orthogonal by Löwdin's method, and our own script averages over energy, so counts and shares are approximate.", "A shell's centre is the mean energy of the middle 80% of its filled states, over all its element's atoms, and its marks are the means around their 10% and 90% points. Its count includes its share of the bonds, so a formally empty shell has one too.", "Energies are from the Fermi level, and states are counted down to −17 eV. A shell may have gaps between its marks, so its centre is a mean and needn't be a level. Weight in a distant band can pull a mark far out, and the centre too.", "Densities of states are of both spins, and are converged to about 5%, except beside narrow peaks and in dips. Those at the Fermi level are averaged over about 0.1 eV, so beside a steep edge they take in its tail.", "The empty d shells of Ba and Ca are projected on for the shares, and not for the counts.", "The d shells of Ba and Ca are wide enough to take in part of the neighbours' states, so their weight at the Fermi level can be too high.", "These states are calculated without spin–orbit coupling, which would split Ba 5p."], "caution": "Some of these results are doubtful; see the notes after them.", "values": {"filled_shells": {"Ba 5p": {"electrons_per_atom": 6.0, "centre_eV": -14.03, "lower_mark_eV": -14.3, "upper_mark_eV": -13.8}}, "states_at_the_fermi_level_per_eV_per_atom": 0.73, "mean_states_per_eV_per_atom_in_ranges_from_the_fermi_level": {"−1.5 to 0 eV": 0.56, "−0.3 to 0 eV": 0.67, "0 to 0.3 eV": 0.68, "0 to 1.5 eV": 0.57}, "shares_at_the_fermi_level_percent": {"Ba 5d": 31, "Ca 3d": 11, "the rest": 58}, "states_at_the_fermi_level_per_eV_per_atom_of_its_element": {"Ba 5d": 1.35, "Ca 3d": 0.94}}, "structure": {"cell": {"a": 6.379, "c": 30.985}, "sites": [["Ba", "6c", 0, 0, 0.1429], ["Ca", "3a", 0, 0, 0], ["Mg", "3b", 0, 0, 0.5], ["Mg", "6c", 0, 0, 0.3337], ["Mg", "18h", 0.1668, 0.8332, 0.2538]], "relaxed_in": "r²SCAN", "starting_structure": "a calculated one from the Alexandria database"}, "ground_state": {"method": "r²SCAN", "program": "our DFT code", "energy_above_hull_meV_per_atom": 57, "magnetic_order": "none"}, "notes_on_the_results": {"notes": ["Within 1.5 eV of the Fermi level the density of states, per eV and atom and averaged over about 0.1 eV, is highest (0.81) at −0.05 eV. Within 1.5 eV of the Fermi level it is lowest (0.33) at −1.30 eV.", "The rest of the states lies in shells that aren't named, such as most elements' outer s, or in no orbital, as between the atoms. At the Fermi level it is so large that the named shells are a poor description. Most metals' empty p shells aren't projected on, so their neighbours' counts and shares take in part of that weight."]}, "run_times": {"this_property": ["Our DFT code, r²SCAN single point with density of states, 2 runs (12 atoms, 7×7×7 k-mesh, 12×12×12 k-mesh for the density of states): 28 to 31 s each on 16 vCPUs (AMD EPYC).", "Of these, the runs added for the analysis of the shells (methods run: r²SCAN) used 7.5 vCPU-minutes.", "Of these, the runs added for the analysis of the Fermi level (methods run: r²SCAN) used 8.3 vCPU-minutes.", "A calculation may also rest on runs that weren't added for it."]}}